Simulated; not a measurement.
{"formula": "C8H10F2N6O3", "space_group": "P-1", "property": "electric field gradients and quadrupole couplings", "method": {"name": "r²SCAN+rVV10", "program": "dft", "known_error": "In our tests on 74 crystals, 83 quadrupole couplings of various elements lay typically 10% from the measured ones, and within 25% four times in five, though small ones can be far off."}, "notes": ["The gradients are for atoms at rest. Vzz is the tensor's principal value of largest size. A coupling is the size of eQVzz/h, for the isotope's tabulated quadrupole moment Q (Stone, IAEA, INDC(NDS)-0833, 2021). A site's number counts its element's sites in the structure's order.", "Our tests had no ²H, and no ¹⁴N in a molecule. Where water or a CH₃, NH₃ or NH₄ group turns, a measured coupling is an average, and can be far smaller.", "The remaining notes are on the crystal's structure and ground state.", "In a crystal of molecules, the gap in r²SCAN+rVV10 was typically 35 to 45% narrower than by G₀W₀ in our tests."], "caution": "Some of these results are doubtful; see the notes after them.", "structure": {"cell": {"a": 5.351, "b": 8.352, "c": 11.707, "alpha": 86.88, "beta": 83.55, "gamma": 76.83}, "sites": [["C", "2i", 0.0866, 0.4298, 0.2158], ["C", "2i", 0.1225, 0.058, 0.8756], ["C", "2i", 0.1262, 0.8385, 0.1329], ["C", "2i", 0.1414, 0.004, 0.2946], ["C", "2i", 0.1637, 0.4767, 0.803], ["C", "2i", 0.1705, 0.3301, 0.6387], ["C", "2i", 0.2021, 0.462, 0.3058], ["C", "2i", 0.2174, 0.932, 0.8027], ["H", "2i", 0.1562, 0.6114, 0.4477], ["H", "2i", 0.1971, 0.5941, 0.9483], ["H", "2i", 0.205, 0.1129, 0.438], ["H", "2i", 0.2243, 0.7548, 0.6107], ["H", "2i", 0.3952, 0.4006, 0.3242], ["H", "2i", 0.4058, 0.853, 0.8121], ["H", "2i", 0.4227, 0.7995, 0.237], ["H", "2i", 0.4482, 0.7141, 0.5106], ["H", "2i", 0.4465, 0.9444, 0.3915], ["H", "2i", 0.4512, 0.4267, 0.9065], ["O", "2i", 0.2326, 0.7211, 0.0711], ["O", "2i", 0.2813, 0.222, 0.5673], ["O", "2i", 0.3087, 0.6708, 0.5531], ["N", "2i", 0.0715, 0.5808, 0.3785], ["N", "2i", 0.089, 0.8992, 0.7168], ["N", "2i", 0.2476, 0.8788, 0.222], ["N", "2i", 0.2808, 0.0284, 0.3771], ["N", "2i", 0.28, 0.5045, 0.8916], ["N", "2i", 0.2836, 0.3577, 0.7303], ["F", "2i", 0.2079, 0.317, 0.1386], ["F", "2i", 0.2608, 0.091, 0.9566]], "relaxed_in": "r²SCAN+rVV10", "starting_structure": "a measured one from the Crystallography Open Database"}, "values": {"sites": {"C1": {"Vzz_1e21_V_per_m2": 4.59, "asymmetry": 0.3}, "C2": {"Vzz_1e21_V_per_m2": 4.5, "asymmetry": 0.32}, "C3": {"Vzz_1e21_V_per_m2": -2.62, "asymmetry": 0.99}, "C4": {"Vzz_1e21_V_per_m2": 1.97, "asymmetry": 0.97}, "C5": {"Vzz_1e21_V_per_m2": 2.92, "asymmetry": 0.33}, "C6": {"Vzz_1e21_V_per_m2": 2.29, "asymmetry": 0.62}, "C7": {"Vzz_1e21_V_per_m2": -2.96, "asymmetry": 0.62}, "C8": {"Vzz_1e21_V_per_m2": 2.79, "asymmetry": 0.8}, "H1": {"Vzz_1e21_V_per_m2": 2.33, "asymmetry": 0.21, "isotope": "2H", "quadrupole_coupling_size_MHz": 0.161, "highest_NQR_line_MHz": 0.129}, "H2": {"Vzz_1e21_V_per_m2": 3.2, "asymmetry": 0.17, "isotope": "2H", "quadrupole_coupling_size_MHz": 0.221, "highest_NQR_line_MHz": 0.175}, "H3": {"Vzz_1e21_V_per_m2": 3.3, "asymmetry": 0.17, "isotope": "2H", "quadrupole_coupling_size_MHz": 0.228, "highest_NQR_line_MHz": 0.181}, "H4": {"Vzz_1e21_V_per_m2": 2.85, "asymmetry": 0.12, "isotope": "2H", "quadrupole_coupling_size_MHz": 0.197, "highest_NQR_line_MHz": 0.154}, "H5": {"Vzz_1e21_V_per_m2": 2.7, "asymmetry": 0.07, "isotope": "2H", "quadrupole_coupling_size_MHz": 0.187, "highest_NQR_line_MHz": 0.143}, "H6": {"Vzz_1e21_V_per_m2": 2.78, "asymmetry": 0.07, "isotope": "2H", "quadrupole_coupling_size_MHz": 0.192, "highest_NQR_line_MHz": 0.148}, "H7": {"Vzz_1e21_V_per_m2": 2.34, "asymmetry": 0.24, "isotope": "2H", "quadrupole_coupling_size_MHz": 0.162, "highest_NQR_line_MHz": 0.131}, "H8": {"Vzz_1e21_V_per_m2": 3.57, "asymmetry": 0.11, "isotope": "2H", "quadrupole_coupling_size_MHz": 0.247, "highest_NQR_line_MHz": 0.192}, "H9": {"Vzz_1e21_V_per_m2": 3.0, "asymmetry": 0.22, "isotope": "2H", "quadrupole_coupling_size_MHz": 0.207, "highest_NQR_line_MHz": 0.167}, "H10": {"Vzz_1e21_V_per_m2": 3.02, "asymmetry": 0.2, "isotope": "2H", "quadrupole_coupling_size_MHz": 0.209, "highest_NQR_line_MHz": 0.167}, "O1": {"Vzz_1e21_V_per_m2": -13.0, "asymmetry": 0.68, "isotope": "17O", "quadrupole_coupling_size_MHz": 8.02, "highest_NQR_line_MHz": 2.24}, "O2": {"Vzz_1e21_V_per_m2": -12.1, "asymmetry": 0.98, "isotope": "17O", "quadrupole_coupling_size_MHz": 7.49, "highest_NQR_line_MHz": 1.99}, "O3": {"Vzz_1e21_V_per_m2": -12.5, "asymmetry": 0.85, "isotope": "17O", "quadrupole_coupling_size_MHz": 7.71, "highest_NQR_line_MHz": 2.09}, "N1": {"Vzz_1e21_V_per_m2": -5.2, "asymmetry": 0.7, "Vzz_axis": "at 89° to the line to its nearest atom, an H", "isotope": "14N", "quadrupole_coupling_size_MHz": 2.57, "highest_NQR_line_MHz": 2.37}, "N2": {"Vzz_1e21_V_per_m2": -5.81, "asymmetry": 0.96, "Vzz_axis": "at 59° to its shortest bond (to C)", "isotope": "14N", "quadrupole_coupling_size_MHz": 2.87, "highest_NQR_line_MHz": 2.84}, "N3": {"Vzz_1e21_V_per_m2": -5.64, "asymmetry": 0.56, "Vzz_axis": "at 88° to the line to its nearest atom, an H", "isotope": "14N", "quadrupole_coupling_size_MHz": 2.79, "highest_NQR_line_MHz": 2.48}, "N4": {"Vzz_1e21_V_per_m2": -7.48, "asymmetry": 0.42, "Vzz_axis": "at 85° to the line to its nearest atom, an H", "isotope": "14N", "quadrupole_coupling_size_MHz": 3.7, "highest_NQR_line_MHz": 3.16}, "N5": {"Vzz_1e21_V_per_m2": -6.13, "asymmetry": 0.44, "Vzz_axis": "at 88° to the line to its nearest atom, an H", "isotope": "14N", "quadrupole_coupling_size_MHz": 3.03, "highest_NQR_line_MHz": 2.6}, "N6": {"Vzz_1e21_V_per_m2": -5.93, "asymmetry": 0.93, "Vzz_axis": "at 59° to its shortest bond (to C)", "isotope": "14N", "quadrupole_coupling_size_MHz": 2.93, "highest_NQR_line_MHz": 2.88}, "F1": {"Vzz_1e21_V_per_m2": 28.4, "asymmetry": 0.07}, "F2": {"Vzz_1e21_V_per_m2": 28.7, "asymmetry": 0.11}}}, "ground_state": {"method": "r²SCAN+rVV10", "program": "dft", "energy_above_hull_meV_per_atom": 174, "magnetic_order": "none"}, "notes_on_the_results": {"notes": ["By Löwdin's projections, N4's p orbital along the axis of Vzz holds 1.67 electrons, and the two across it 1.29 each on average; N5's p orbital along the axis of Vzz holds 1.61 electrons, and the two across it 1.30 each on average; N6's p orbital along the axis of Vzz holds 1.55 electrons, and the two across it 1.23 each on average. These counts move charge from anions to cations, so they compare only between sites with like neighbours, and to about 0.03 electron. In our tests such counts followed large changes of a gradient, but not always those of about 10%.", "Where the asymmetry is near 1, Vzz's sign and axis say little.", "The remaining notes are on the crystal's structure and ground state.", "Its volume ends 6% smaller than in the measured structure from which it began. The calculation leaves out thermal and zero-point expansion."]}, "run_times": {"this_property": ["r²SCAN+rVV10 single point with electric field gradients (58 atoms, 96 k-points): 27 s on 16 vCPUs (AMD EPYC).", "r²SCAN+rVV10 single point (58 atoms, 96 k-points): 41 s on 16 vCPUs (AMD EPYC).", "Together these used 18 vCPU-minutes."]}}